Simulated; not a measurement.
{"formula": "Fe2B2O5", "space_group": "P1", "property": "relaxed structure and formation energy", "method": {"name": "r²SCAN+U (U = 2.5 eV on Fe)", "program": "dft", "known_error": "On oxides and halides with a U in our tests, it missed measured formation enthalpies by 0.03 eV per atom and volumes by 1% on average. Its competing phases and elements may have used any of our builds. Put on one zero, their energies agreed within 0.13 meV per atom in nine of ten, but about one magnetic run in fifty ended in another state."}, "notes": ["The hull is built from a list of measured and predicted phases of these elements, in the same method. Most of those were relaxed by a learned potential and then loosely by DFT, which in a few left the potential's cell as it was.", "The energies of the metals with a U, and of O₂, F₂ and Cl₂, each have a shift that is fitted to measured formation enthalpies.", "A label such as Fe1 counts that element's sites, in the structure's order.", "The formation energy is relative to Fe's fitted energy, α-rhombohedral B and O₂'s fitted energy.", "Its gap is called direct or indirect in the zone of the magnetic cell, which is twice as large as the crystal's primitive cell and folds its bands.", "In our tests on oxides, the gap in r²SCAN with a U missed measured ones by 0.5 eV on average, and was about as often too wide as too narrow.", "r²SCAN+U can choose the wrong magnetic order, or give one to a crystal that really has none."], "caution": "Some of these results are doubtful; see the notes after them.", "structure": {"cell": {"a": 3.167, "b": 4.977, "c": 6.44, "alpha": 68.79, "beta": 88.47, "gamma": 87.11}, "sites": [["Fe", "1a", 0, 0, 0], ["Fe", "1a", 0.4931, 0.51, 0.5945], ["B", "1a", 0.558, 0.4456, 0.1095], ["B", "1a", 0.9189, 0.0803, 0.4948], ["O", "1a", 0.0187, 0.1856, 0.6559], ["O", "1a", 0.4934, 0.7322, 0.0585], ["O", "1a", 0.5135, 0.3115, 0.9616], ["O", "1a", 0.6744, 0.2909, 0.3295], ["O", "1a", 1.0033, 0.8119, 0.4934]], "relaxed_in": "r²SCAN+U (U = 2.5 eV on Fe)", "before_relaxation": {"source": "a calculated one from the Alexandria database", "space_group": "P1", "cell": {"a": 3.205, "b": 5.024, "c": 6.542, "alpha": 68.77, "beta": 88.85, "gamma": 87.18}, "sites": [["Fe", "1a", 0, 0, 0], ["Fe", "1a", 0.4831, 0.512, 0.601], ["B", "1a", 0.5544, 0.4444, 0.1135], ["B", "1a", 0.9059, 0.083, 0.499], ["O", "1a", 0.0049, 0.1904, 0.6583], ["O", "1a", 0.4995, 0.7318, 0.059], ["O", "1a", 0.5058, 0.3089, 0.9678], ["O", "1a", 0.6628, 0.2914, 0.3333], ["O", "1a", 0.9895, 0.8135, 0.5015]]}}, "values": {"formation_energy_eV_per_atom": -2.107, "energy_above_hull_meV_per_atom": 65, "band_gap_eV": 2.61, "gap_is_direct": false, "least_direct_gap_eV": 2.63, "density_g_per_cm3": 3.75, "volume_Å3_per_atom": 10.5, "magnetic_order": "antiferromagnetic", "kind_of_order_is_decided_in_this_method": true, "net_moment_μB_per_formula_unit": 0.0, "dimensions_of_bonding": 3, "is_polar": true, "nearest_neighbours_Å": {"B–O": 1.35, "Fe–O": 1.95}, "neighbours": {"Fe1": "5 O at 1.95 to 2.25 Å [distorted FeO₅ square pyramid]", "Fe2": "6 O at 2.05 to 2.38 Å", "B1 and B2": "3 O at 1.35 to 1.41 Å", "O1 and O3": "1 B at 1.36 to 1.37 Å and 3 Fe at 2.07 to 2.25 Å", "O2 and O5": "1 B at 1.35 Å and 2 Fe at 1.95 to 2.18 Å", "O4": "2 B at 1.40 and 1.41 Å (153° apart) and 1 Fe at 2.38 Å"}, "shortest_distances_of_other_pairs_Å": {"Fe–Fe": 3.17}, "lowest_mixture_of_other_formulas": [{"formula": "Fe4B6O13", "space_group": "I-42m", "share_of_atoms": 0.752, "formation_energy_eV_per_atom": -2.291, "structure_is_by_analogy": true}, {"formula": "Fe3O2(BO3)", "space_group": "Pbam", "share_of_atoms": 0.235, "formation_energy_eV_per_atom": -1.913, "structure_is_from": "the Materials Project"}, {"formula": "Fe", "share_of_atoms": 0.013}], "energy_above_that_mixture_meV_per_atom": 65}, "measured": ["Measured on Fe2B2O5 (P-1): band gap 3.6 eV (absorption edge from diffuse reflectance)."], "notes_on_the_results": {"notes": ["DFT reaches this structure both by itself and after a learned potential has taken the relaxation's first steps. No distortion of lower symmetry was looked for, except any that an order of spins or orbitals brings, so the crystal may be unstable against one.", "Through its 5 O, Fe1 shares edges with 4 Fe, and corners with 5 B. Through its 6 O, Fe2 shares edges with 4 Fe and 1 B, and corners with 5 B. Through its 3 O, B1 shares corners with 6 Fe and 1 B (B–O–B 153°). Through its 3 O, B2 shares an edge with 1 Fe, and corners with 4 Fe and 1 B (B–O–B 153°).", "Another structure of this formula, one from the Materials Project in space group P-1, lies 57 meV per atom below the crystal. That structure has a formation energy of −2.163 eV per atom and 10.1 Å³ per atom, and is listed with 18 atoms in its primitive cell. On its own mesh of k-points, that structure's gap is 2.9 eV in r²SCAN+U (a full calculation may find another magnetic order, and a gap that differs by about 1 eV). The Materials Project or the COD lists a sample in that space group.", "The lowest calculated mixture of competing phases rests on the fitted energy of Fe, with which that metal's compounds are usually off by 0.1 eV for each of its atoms, and seldom by over 0.3. Alloys and other metal-rich compounds of Fe are left out in r²SCAN+U, and one of them might lower the mixture.", "Occupations of the d shells' natural orbitals, out of 1 for each spin, with U = 2.5 eV on Fe: Fe1, majority 1.00 × 3, 0.99 × 2 and minority 0.98, 0.13, 0.07, 0.04, 0.03; Fe2, majority 1.00 × 3, 0.99 × 2 and minority 0.99, 0.11, 0.06, 0.03 × 2.", "The electrons with a U may settle in several states, and this is the lowest that a search found in this cell."]}, "run_times": {"relaxation_and_ground_state": ["The learned potential PET-OMat, first guess at the structure, which DFT may not use (9 atoms): 11 s on 4 vCPUs (Intel Xeon).", "r²SCAN+U single point, 11 runs: from 15 s (9 atoms, 96 k-points, light settings) to 1.7 min (9 atoms, 112 k-points, spin-polarised, light settings) on 4 vCPUs, summing to 7.6 min.", "r²SCAN+U single point, 15 runs (spin-polarised): from 10 s (18 atoms, 48 k-points, light settings) to 3.5 min (9 atoms, 440 k-points) on 16 vCPUs, summing to 8.6 min.", "r²SCAN+U search for the lowest filling of the orbitals, 3 runs (spin-polarised, light settings): from 73 s (9 atoms, 30 k-points) to 4.2 min (18 atoms, 20 k-points) on 4 vCPUs (Intel Xeon), summing to 8.0 min.", "r²SCAN+U relaxation, 2 runs (9 atoms, spin-polarised): 16 s (72 k-points, 7 steps) and 47 s (96 k-points, 20 steps) on 16 vCPUs (AMD EPYC).", "r²SCAN+U single point, 2 runs (9 atoms, spin-polarised, light settings): 1.9 min (96 k-points) and 2.1 min (120 k-points) on 4 vCPUs (Intel Xeon).", "r²SCAN+U single point, 2 runs (18 atoms, spin-polarised, light settings): 66 s (56 k-points) and 1.8 min (60 k-points) on 16 vCPUs.", "r²SCAN+U single point with band energies, 2 runs (18 atoms, 220 k-points, spin-polarised): 28 s (bands at 29 k-points) and 35 s (bands at 193 k-points) on 16 vCPUs (AMD EPYC).", "Together these used 4.9 vCPU-hours."]}}